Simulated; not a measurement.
{"formula": "Ni4Nb2O9", "space_group": "Pbcn", "property": "electric field gradients and quadrupole couplings", "method": {"name": "r²SCAN+U (U = 2.4 eV on Ni)", "program": "our DFT code", "known_error": "In our tests on 74 crystals, none a known magnet or with a U, 83 quadrupole couplings lay typically 10% from the measured ones, but small ones can be far off, and in four salts with nearly degenerate d orbitals Fe's Mössbauer splittings were mostly 1.6 to 3 times too large."}, "notes": ["The gradients are for atoms at rest. Vzz is the tensor's principal value of largest size. A coupling is the size of eQVzz/h, for the isotope's tabulated quadrupole moment Q (Stone, IAEA, INDC(NDS)-0833, 2021). A site's number counts its element's sites in the structure's order.", "The gradients are those of the magnetic state, whose order, uneven filling of the orbitals or slight distortion can give a site a gradient or an asymmetry that the structure's symmetry forbids. Where it makes a site's atoms differ, the largest is given. An NQR line leaves out the hyperfine field of that order, which would split it.", "The remaining notes are on the crystal's structure and ground state.", "In our tests on oxides of divalent Mn or Ni, the gap in r²SCAN with a U was mostly too narrow, by up to 1.8 eV.", "r²SCAN+U can choose the wrong magnetic order, or give one to a crystal that really has none."], "caution": "Some of these results are doubtful; see the notes after them.", "values": {"sites": {"Ni1": {"Vzz_1e21_V_per_m2": 1.69, "asymmetry": 0.21, "isotope": "61Ni", "quadrupole_coupling_size_MHz": 6.63, "highest_NQR_line_MHz": 3.34}, "Ni2": {"Vzz_1e21_V_per_m2": 3.46, "asymmetry": 0.96, "isotope": "61Ni", "quadrupole_coupling_size_MHz": 13.6, "highest_NQR_line_MHz": 7.77}, "Nb": {"Vzz_1e21_V_per_m2": 6.28, "asymmetry": 0.1, "Vzz_axis": "at 46° to its shortest bond (to O)", "isotope": "93Nb", "quadrupole_coupling_size_MHz": 48.6, "highest_NQR_line_MHz": 8.09}, "O1": {"Vzz_1e21_V_per_m2": -3.49, "asymmetry": 0.33, "isotope": "17O", "quadrupole_coupling_size_MHz": 2.16, "highest_NQR_line_MHz": 0.635}, "O2": {"Vzz_1e21_V_per_m2": -3.49, "asymmetry": 0.69, "isotope": "17O", "quadrupole_coupling_size_MHz": 2.16, "highest_NQR_line_MHz": 0.601}, "O3": {"Vzz_1e21_V_per_m2": 3.07, "asymmetry": 0.87, "isotope": "17O", "quadrupole_coupling_size_MHz": 1.9, "highest_NQR_line_MHz": 0.513}, "O4": {"Vzz_1e21_V_per_m2": -2.7, "asymmetry": 0.24, "isotope": "17O", "quadrupole_coupling_size_MHz": 1.67, "highest_NQR_line_MHz": 0.495}, "O5": {"Vzz_1e21_V_per_m2": -2.64, "asymmetry": 0.42, "isotope": "17O", "quadrupole_coupling_size_MHz": 1.64, "highest_NQR_line_MHz": 0.475}}}, "structure": {"cell": {"a": 8.734, "b": 5.078, "c": 14.343}, "sites": [["Ni", "8d", 0.1638, -0.004, 0.187], ["Ni", "8d", 0.1649, 0.0067, 0.502], ["Nb", "8d", 0.0303, 0.5041, 0.8551], ["O", "4c", 0, 0.785, 0.25], ["O", "8d", 0.0048, 0.1652, 0.0856], ["O", "8d", 0.1491, 0.348, 0.2512], ["O", "8d", 0.1654, 0.3338, 0.5967], ["O", "8d", 0.1698, 0.3288, 0.9274]], "relaxed_in": "r²SCAN+U (U = 2.4 eV on Ni)", "starting_structure": "a measured one from the Crystallography Open Database"}, "ground_state": {"method": "r²SCAN+U", "program": "our DFT code", "energy_above_hull_meV_per_atom": 12, "magnetic_order": "ferrimagnetic"}, "notes_on_the_results": {"notes": ["Among the atoms of Nb, Vzz lies along 4 different directions.", "By Löwdin's projections, Nb's d orbitals hold 3.04 electrons, and dxy + dx²−y² − (dxz + dyz)/2 − dz² is +0.03, with z along the axis of Vzz. These counts move charge from anions to cations, so they compare only between sites with like neighbours, and to about 0.03 electron. A positive imbalance makes Vzz more positive, but uneven p orbitals, which aren't counted, often outweigh it.", "The gradient at Ni1 and Ni2 is less sure than the known error says. In our repeats of gradients over 0.3 × 10²¹ V/m² that passed our other checks, our DFT code's and VASP's sizes differed by over a quarter at 17 of 48 sites of Ni and 12 of 44 of Ir, against 4% of all others.", "Where the asymmetry is near 1, Vzz's sign and axis say little.", "The remaining notes are on the crystal's structure and ground state.", "Its opposed Ni moments are equal, as in an antiferromagnet, and it counts as ferrimagnetic only because no symmetry relates their sites."]}, "run_times": {"this_property": ["Our DFT code, r²SCAN+U single point with electric field gradients (60 atoms, 60 k-points, spin-polarised): 2.1 min on 16 vCPUs (AMD EPYC).", "Our DFT code, r²SCAN+U single point (60 atoms, 60 k-points, spin-polarised): 2.3 min on 16 vCPUs (AMD EPYC).", "Together these used 70 vCPU-minutes."]}}